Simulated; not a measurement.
{"formula": "Ca1.5Bi0.5Ru2O7", "space_group": "Fd-3m", "property": "random alloy", "of": {"alloy": "(Ca1-xBix)2Ru2O7", "x": 0.25}, "method": {"name": "r²SCAN on a special quasirandom cell of 88 atoms, at 0 K and without the entropy of mixing", "program": "The DFT code, and icet 4.0 for the arrangement", "known_error": "We have no test on such alloys, and in our tests on eight alloys of two metals, the mixing energy missed the measured or fitted one by 17 meV per atom on average, and by 48 in Cu–Au."}, "notes": ["In our tests two codes' mixing energies differed by up to 1.3 meV per atom, which here would be 0.04 eV in the interaction parameter.", "In our tests on metals, r²SCAN made strong magnets' moments 14% too large on average, and gave moments to many that have no magnetic order, which can also shift a mixing energy.", "Without a U, r²SCAN's gap in a compound with moments on an open d shell can be several times too narrow, or missing.", "Spin–orbit coupling is left out, though it is strong on Ru, and can change or remove the moments, and with them the order and any gap.", "The cell holds only 4 Bi atoms, so it is a rough stand-in for a random alloy.", "The distances are means over each shared site's 2 nearest atoms."], "values": {"mixing_energy_meV_per_atom": -37.8, "interaction_parameter_eV_per_shared_site": -1.108, "formation_energy_eV_per_atom": -1.825, "net_spin_moment_μB_per_atom": 0.0, "mean_sizes_of_spin_moments_in_atomic_spheres_μB": {"Ru": 1.26}, "density_g_per_cm3": 5.97, "volume_Å3_per_atom": 12.11, "volume_above_vegards_law_percent": -0.5, "mean_nearest_neighbour_distances_Å": {"Ca–O": 2.21, "Bi–O": 2.21}}, "structure": {"origin_choice": 2, "cell": {"a": 10.213}, "sites": [[{"Ca": 0.75, "Bi": 0.25}, "16c", 0, 0, 0], ["Ru", "16d", 0.5, 0.5, 0.5], ["O", "8a", 0.125, 0.125, 0.125], ["O", "48f", 0.4277, 0.125, 0.125]], "relaxed_in": "r²SCAN", "starting_structure": "one between the relaxed Ca2Ru2O7 and Bi2Ru2O7, both begun in the structure of Ca2Ru2O7, which is a calculated one from the Materials Project"}, "ground_state": {"method": "r²SCAN", "program": "dft", "energy_above_hull_meV_per_atom": 15}, "notes_on_the_results": {"notes": ["The cell has no gap in r²SCAN, so HSE06 wasn't run.", "By a learned potential, Bi2Ru2O7 would distort in this structure and gain 2 meV per atom. Its energy and volume leave that out, while the alloy's cell was free to distort, so the mixing energy may be too low, and the departure from Vegard's law may be the distortion's.", "Among measured and predicted phases the hull is of Ca3BiRu4O14 (R-3m), and lies 53 meV per atom below the end members in this structure, from which the mixing energy is taken.", "The mixing energy takes the end members on the cell's own k-points, and would be −37.8 meV per atom with them on their usual meshes. In our tests on small cells of metals, the k-points left errors of up to 4 meV per atom in the mixing energy.", "The cell's spins were started in the antiferromagnetic order that was found for Ca2Ru2O7. No other start was tried, so a lower state may exist, and a real alloy's spins may be disordered. The mixing energy is taken from each end member's own lowest state, which for Bi2Ru2O7 is antiferromagnetic.", "The structure is the supercell's average, in Ca2Ru2O7's symmetry, and the atoms lie up to 0.11 Å from its sites. A learned potential took the relaxation's first steps, and DFT finished it.", "The formation energy is relative to rhombohedral Bi, fcc Ca, hcp Ru and O₂ molecules.", "The crystal lies 15 meV per atom above another structure of this formula, one built by analogy with a form of Sm₃BiRu₄O₁₄, in space group R-3m. That structure has a formation energy of −1.840 eV per atom and 12.0 Å³ per atom, and is listed with 22 atoms in its primitive cell. On its own mesh of k-points, that structure's gap is 0.1 eV in r²SCAN (a full calculation may find another magnetic order, and a gap that differs by about 1 eV)."]}, "run_times": {"this_property": ["r²SCAN single point, 4 runs (22 atoms): from 7 s (5×5×5 k-mesh, light settings) to 15 s (4×4×4 k-mesh, spin-polarised) on 4 vCPUs (AMD EPYC), summing to 46 s.", "r²SCAN single point, 9 runs (spin-polarised): from 14 s (22 atoms, 5×5×5 k-mesh, light settings) to 30 s (44 atoms, 245 k-points) on 16 vCPUs, summing to 3.0 min.", "r²SCAN relaxation, 3 runs (spin-polarised): from 15 s (22 atoms, 6×6×6 k-mesh, 5 steps) to 71 s (44 atoms, 72 k-points, 6 steps) on 16 vCPUs (AMD EPYC), summing to 2.5 min.", "r²SCAN single point with band energies, 3 runs (44 atoms, 72 k-points, spin-polarised): from 40 s (bands at 7 k-points) to 1.7 min (bands at 32 k-points) on 16 vCPUs, summing to 3.4 min.", "The learned potential PET-MAD, first guess at the structure, which DFT may not use (22 atoms): 12 s on 4 vCPUs (Intel Xeon).", "r²SCAN single point, 11 runs (22 atoms): from 8 s (128 k-points, light settings) to 22 s (4×4×4 k-mesh, spin-polarised) on 4 vCPUs (AMD EPYC), summing to 2.6 min.", "r²SCAN single point, 9 runs (spin-polarised): from 10 s (22 atoms, 5×5×5 k-mesh, light settings) to 12 min (88 atoms, 100 k-points) on 16 vCPUs, summing to 18 min.", "r²SCAN relaxation, 7 runs (spin-polarised): from 12 s (22 atoms, 5×5×5 k-mesh, 5 steps) to 9.5 min (88 atoms, 45 k-points, 6 steps) on 16 vCPUs (AMD EPYC), summing to 12 min.", "r²SCAN relaxation, 2 runs (22 atoms, 4×4×4 k-mesh): 12 s (2 steps) and 15 s (6 steps) on 4 vCPUs (AMD EPYC).", "r²SCAN single point with band energies (22 atoms, 432 k-points, bands at 153 k-points, spin-polarised): 52 s on 16 vCPUs (AMD EPYC).", "The learned potential PET-OMat, relaxations of the shaken end members, with the choice of their supercell (88 atoms): 63 s on 4 vCPUs (Intel Xeon).", "icet and the learned potential PET-OMat, search for a special quasirandom structure, and its relaxation to start DFT from (88 atoms): 36 s on 4 vCPUs (Intel Xeon).", "Together these used 11 vCPU-hours.", "Its runs, timed or not, include those on its pure end members."]}}